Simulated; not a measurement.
{"formula": "BaYAl", "space_group": "Cmcm", "property": "a calculation that gave no result", "of": {"calculation": "the spins' linear response", "settings": {"transition": "Néel", "functional": "r2SCAN"}}, "method": {"name": "the spins' linear response, for the crystal as relaxed in r²SCAN+rVV10", "program": "dft"}, "caution": "The crystal's structure or ground state is in some doubt; see the notes after the results.", "structure": {"cell": {"a": 4.396, "b": 24.486, "c": 4.193}, "sites": [["Ba", "4c", 0, 0.1791, 0.25], ["Y", "4c", 0, 0.4402, 0.25], ["Al", "4c", 0, 0.034, 0.25]], "relaxed_in": "r²SCAN+rVV10", "starting_structure": "a calculated one from the Alexandria database"}, "ground_state": {"method": "r²SCAN+rVV10", "program": "dft", "energy_above_hull_meV_per_atom": 95, "magnetic_order": "antiferromagnetic"}, "notes_on_the_results": {"notes": ["The calculation in r²SCAN gave no ordering temperature. The response couldn't be completed, as happens where a moment dies on the finer mesh or the state is unstable, so there are no values.", "The remaining notes are on the crystal's structure and ground state.", "Only some starts reach its moments, and DFT often gives such a metal moments that the real one lacks, so this one's may not be real.", "In its magnetic order, a distortion strains the crystal by up to 0.9% and shifts atoms by up to 0.05 Å, which is averaged out in the structure that is given."]}, "run_times": {"this_calculation": ["r²SCAN single point (12 atoms, 36 k-points, spin-polarised, light settings): 54 s on 4 vCPUs (Intel Xeon).", "r²SCAN single point with exchange couplings, stopped by an error (12 atoms, 225 k-points, spin-polarised): 2.5 min on 16 vCPUs (Intel Xeon).", "Together these used 44 vCPU-minutes."]}}